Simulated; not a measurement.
{"formula": "Te6O11Cl2", "space_group": "Cmcm", "property": "effective masses", "method": {"name": "r²SCAN+rVV10 without spin–orbit coupling or phonons, as the bare bands' conductivity masses, averaged over each edge's carriers at 300 K", "program": "The DFT code and BoltzTraP2 26.3.1", "known_error": "We have no test on bands as narrow as its holes', whose masses depend strongly on the functional, and whose real carriers often hop as small polarons, while in our tests the electrons' masses of 12 semiconductors were 8% off HSE06's."}, "notes": ["A carrier's mass is the harmonic mean over directions.", "The distance to the next band is the least at one k-point, among the states within 0.1 eV of the edge.", "Spin–orbit coupling on its heavy atoms can change the masses markedly.", "Coordinates of k are in the reciprocal axes of the conventional cell.", "The remaining notes are on the crystal's structure and ground state.", "The gap in r²SCAN+rVV10 is typically 20 to 30% too narrow, by our tests.", "With spin–orbit coupling a gap in r²SCAN+rVV10 is usually too narrow, so it needn't be nearer the real one than the gap without."], "caution": "Some of these results are doubtful; see the notes after them.", "values": {"electron_mass_mₑ": 1.7, "electron_masses_by_direction_mₑ": {"along b": 1.1, "along c": 1.8, "along a": 2.6}, "electron_density_of_states_mass_mₑ": 3.2, "effective_density_of_conduction_states_at_300_K_per_cm3": 1.4e+20, "conduction_bottom_at": "zone-boundary point k = (0.5, 0.5, 0)", "distance_to_the_next_conduction_band_eV": 0.0, "hole_mass_mₑ": 3.0, "hole_masses_by_direction_mₑ": {"along b": 1.8, "along c": 2.6, "along a": 17}, "hole_density_of_states_mass_mₑ": 4.7, "effective_density_of_valence_states_at_300_K_per_cm3": 2.6e+20, "valence_top_at": "near k = (0.33, 0, 0)", "distance_to_the_next_valence_band_eV": 0.0}, "structure": {"cell": {"a": 11.728, "b": 6.833, "c": 15.199}, "sites": [["Te", "8f", 0, 0.0804, 0.139], ["Te", "16h", 0.1573, 0.3679, 0.5882], ["Cl", "8g", 0.1649, 0.3038, 0.25], ["O", "4c", 0, 0.9371, 0.25], ["O", "8f", 0, 0.4214, 0.6152], ["O", "16h", 0.1203, 0.0765, 0.5936], ["O", "16h", 0.1517, 0.3351, 0.0366]], "relaxed_in": "r²SCAN+rVV10", "starting_structure": "a calculated one from the Materials Project"}, "ground_state": {"method": "r²SCAN+rVV10", "program": "dft", "energy_above_hull_meV_per_atom": 0, "magnetic_order": "none"}, "notes_on_the_results": {"notes": ["HSE06 puts the valence top at Γ, so the holes' masses may differ from these.", "The remaining notes are on the crystal's structure and ground state.", "The ground state's band edges weren't searched for again with spin–orbit coupling, so its gap with that may be too wide."]}, "run_times": {"this_property": ["r²SCAN+rVV10 single point with band energies, 6 runs (38 atoms, 16 k-points): from 31 s (bands at 26 k-points) to 6.7 min (bands at 320 k-points) on 16 vCPUs (Intel Xeon), summing to 14 min.", "r²SCAN+rVV10 single point with band energies (38 atoms, 16 k-points, bands at 1 k-point): 25 s on 4 vCPUs (Intel Xeon).", "BoltzTraP2, band interpolation and Boltzmann transport (38 atoms, 11 bands, 551 irreducible k-points): 27 s on 4 vCPUs (AMD EPYC).", "Together these used 3.9 vCPU-hours."]}}